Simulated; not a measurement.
{"formula": "GdRh2Si2", "space_group": "I4/mmm", "property": "sound speeds, the Debye temperature, and rough estimates of the thermal conductivity", "method": {"name": "Christoffel's equation for sound, starting from the crystal as relaxed in BEEF-vdW", "program": "VASP 6.6.1", "run_in": "BEEF-vdW", "by_quantity": ["Debye temperature, longitudinal speed of sound, transverse speed of sound: BEEF-vdW, from the elastic constants"], "in_general": "The elastic constants, from strained cells in the ground state's own method, give the speeds and the Debye temperature. Cahill's model gives the conductivity of a glass, and Slack's formula a rough one for the crystal, with no scattering calculated and the anharmonicity guessed from Poisson's ratio. In our test on 51 measured crystals, with r²SCAN's elastic constants, Slack's was typically off by a factor of 2.6, either way. The ground state's own program gives the stresses. Our own scripts fit the elastic constants to them, and apply the published formulas."}, "values": {"longitudinal_sound_speed_of_a_polycrystal_in_km/s": 5.64, "shear_sound_speed_of_a_polycrystal_in_km/s": 3.26, "Debye_mean_of_the_sound_speeds_in_km/s": 3.6, "highest_sound_speed_in_any_direction_in_km/s": 5.98, "lowest_sound_speed_in_any_direction_in_km/s": 2.83, "acoustic_impedance_of_a_polycrystal_in_MRayl": 46.8, "Debye_temperature_from_the_elastic_constants_in_K": 419, "least_lattice_thermal_conductivity_at_300_K_by_Cahill's_model_in_W/(m_K)": 0.92, "lattice_thermal_conductivity_at_300_K_by_Slack's_formula_in_W/(m_K)": null}, "structure": {"cell": {"a": 4.085, "c": 10.056}, "sites": [["Gd", "2a", 0, 0, 0], ["Rh", "4d", 0, 0.5, 0.25], ["Si", "4e", 0, 0, 0.3781]], "relaxed_in": "BEEF-vdW", "starting_structure": "a calculated one from the Materials Project"}, "notes_on_the_results": {"notes": ["Sound, from the elastic constants by VASP's BEEF-vdW: in a polycrystal 5.64 km/s lengthwise and 3.26 in shear, from a bulk modulus of 147 GPa, a shear modulus of 88.1 GPa and a density of 8.30 g/cm³. Its acoustic impedance is 46.8 MRayl.", "The three waves' speeds in km/s are 5.40, 3.83 and 3.33 along a; 5.43, 3.33 and 3.33 along c. Over all directions they range from 2.83 to 5.98.", "Debye temperature: 419 K, from a mean speed of 3.60 km/s, which is over the single crystal's directions and weights the slowest waves most.", "Cahill's model gives 0.92 W/(m K) at 300 K for the conductivity that its lattice would have as a glass, which is roughly the least that it could have.", "In BEEF-vdW it is a metal, whose electrons carry and scatter heat, so Slack's estimate is left out."]}, "run_times": {"this_calculation": ["The learned potential PET-OMat, finite-difference Hessian to precondition DFT's relaxation, 5 runs (10 atoms): 10 to 11 s each on 4 vCPUs (AMD EPYC), summing to 51 s.", "VASP, BEEF-vdW relaxation in a fixed cell for the elastic constants, 5 runs (10 atoms, 1,176 k-points, spin-polarised): from 12 min (2 steps) to 99 min (3 steps) on 16 vCPUs, summing to 4.1 h.", "Together these used 66 vCPU-hours."]}}